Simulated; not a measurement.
{"formula": "Y4GeTe4", "space_group": "C2/m", "property": "point defect", "of": {"defect": "Te vacancy", "site": ["Te", "4i", 0.3987, 0, 0.5952]}, "method": {"name": "HSE06 supercell at one k-point, with the atoms held where r²SCAN+rVV10 left them after a search in PBEsol, and corrected for its size", "program": "VASP 6.6.1, with our DFT code for the band gap and the permittivities, and pydefect 0.10.1 for the correction", "known_error": "Seven anion vacancies' levels were 0.5 eV from measured ones on average; those tests had no host whose gap r²SCAN closes."}, "notes": ["A shallow level's depth isn't the hybrid's own, since the model takes its mass and permittivity from the study in r²SCAN."], "caution": "Some of these results are doubtful; see the notes after them.", "values": {"host_band_gap_eV": 0.17, "stable_charges": [2, 1, 0], "further_charges_may_be_stable": true, "transition_levels": [{"charges": "+2/+1", "above_valence_band_eV": 0.14, "below_conduction_band_eV": 0.03, "kind": "shallow donor"}, {"charges": "+1/0", "above_valence_band_eV": 0.17, "below_conduction_band_eV": 0.0, "kind": "shallow donor"}]}, "structure": {"cell": {"a": 14.326, "b": 4.29, "c": 10.53, "beta": 120.02}, "sites": [["Y", "4i", 0.1922, 0, 0.2917], ["Y", "4i", 0.4102, 0, 0.0944], ["Ge", "2a", 0, 0, 0], ["Te", "4i", 0.1945, 0, 0.7979], ["Te", "4i", 0.3987, 0, 0.5952]], "relaxed_in": "r²SCAN+rVV10", "starting_structure": "a guess, made by putting other elements into another crystal's structure, and relaxing or resizing it with learned potentials"}, "ground_state": {"method": "r²SCAN+rVV10", "program": "our DFT code", "energy_above_hull_meV_per_atom": 0, "magnetic_order": "none"}, "notes_on_the_results": {"notes": ["Charges from +2 to 0 were calculated, in a supercell of 54 atoms whose images lie 11.3 Å apart. There, at one mean-value k-point, away from Γ, VASP relaxed six defect structures with PBEsol, and then, with r²SCAN+rVV10, the best at each charge that the defect held. A relaxation stops, often at its first step in the second functional, once it is predicted to gain under 4 meV more in the first or 8 meV in the second, and that gain is counted. One that runs out of steps may have up to 50 meV left. The size correction (after Kumagai and Oba) uses a static permittivity of 17 to 24 by axis, from our DFT code's perturbation theory with r²SCAN. That functional gives this crystal next to no gap, so the permittivity is a rough one, from a coarse k-mesh that avoids the points of high symmetry. Of two sites it is on the one that is lowest at a charge of +2, by 0.35 eV in PBEsol. Its other charges were started only there, and on another site its levels may differ.", "VASP then ran HSE06 on two of the defect's structures and on the perfect cell, with the atoms held. Those are the states that were stable in r²SCAN or might become so, and the hybrid hasn't tested any other charge. The valence-band top is the perfect cell's highest level, moved by r²SCAN's step from its k-point to the true top, and the gap of 0.2 eV is HSE06's by our DFT code. Spin–orbit coupling is left out, and may narrow that gap by up to a few tenths of an eV.", "As the Fermi level rises through the gap, the defect's charge goes from +2 to +1, then 0. (+2/+1) is shallow: no deeper state of its electron was found, and a hydrogen-like model with a calculated band mass of 0.25 free-electron masses binds it by roughly 0.032 eV. (+1/0) is shallow: no deeper state of its electron was found, and a hydrogen-like model with a calculated band mass of 0.25 free-electron masses binds it by under 0.01 eV. No negative state was found to be stable in the gap.", "Counting from the valence-band top, the study from r²SCAN+rVV10's energies, in the same gap, has (+2/+1) shallow, about 0.032 eV from the conduction-band bottom by a hydrogen-like model; (+1/0) shallow, under 0.01 eV from the conduction-band bottom by a hydrogen-like model.", "At a charge of +2, its 4 nearest Y (at first 3.04 to 3.08 Å away) move about 0.2 Å outwards.", "In HSE06 some of the charge is in a band at a charge of +1, so that state is left out.", "No run was made at a negative charge, since the search stops where PBEsol shows no level of the defect's own for more electrons, so such a state isn't ruled out.", "These further numbers aren't settled. A state at a charge of +1 isn't counted, since some of the charge is in a band. If it is counted, then by HSE06's own states, at +2 and +1, (+2/+1) lies 0.06 eV below the conduction-band bottom. The energy of so spread an electron depends on the cell. At its one k-point, the perfect crystal's lowest empty level lies 0.25 eV above the conduction-band bottom, and the electron gains up to 0.08 eV by exchange with itself.", "With so narrow a gap in r²SCAN the bands are far from parabolic, so the band mass is rough, and so is a shallow level's depth.", "In r²SCAN+rVV10 the crystal's bands meet or nearly do, so its step to the valence-band top is rough.", "The remaining notes are on the crystal's structure and ground state.", "The ground state's bands, in r²SCAN+rVV10, touch or overlap only slightly, and that functional can close a real gap."]}, "run_times": {"this_property": ["Our DFT code, r²SCAN single point (9 atoms, 36 k-points): 16 s on 4 vCPUs (Intel Xeon).", "Our DFT code, r²SCAN single point (9 atoms, 300 k-points): 16 s on 16 vCPUs (Intel Xeon).", "Our DFT code, r²SCAN single point with band energies, 2 runs (9 atoms, 180 k-points): 9 s (bands at 27 k-points) and 21 s (bands at 233 k-points) on 16 vCPUs.", "Our DFT code, r²SCAN single point with band energies (9 atoms, 81 k-points, bands at 4 k-points): 22 s on 4 vCPUs (Intel Xeon).", "Our DFT code, HSE06 single point with band energies, 2 runs (9 atoms, 81 k-points, bands at 5 k-points): 3.5 to 4.8 min each on 16 vCPUs.", "Our DFT code, r²SCAN DFPT permittivity and Born charges with their ground state (9 atoms, 30 k-points): 2.5 min on 16 vCPUs (Intel Xeon).", "Our DFT code, r²SCAN DFPT Γ-point phonons with their ground state (9 atoms, 30 k-points): 4.7 min on 16 vCPUs (AMD EPYC).", "pydefect, finite-size charge corrections, 7 runs: 1 to 3 s each on 4 vCPUs, summing to 15 s.", "Its runs, timed or not, include those on the perfect crystal, and the semilocal search for the defect's structures."]}}